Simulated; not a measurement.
{"formula": "BaZnF4", "space_group": "Cmc2_1", "property": "the elastic constants, and the bulk, shear and Young's moduli", "method": {"name": "small strains, starting from the crystal as relaxed in r²SCAN", "program": "VASP 6.6.1", "run_in": "r²SCAN", "as_run": ["VASP strained the relaxed crystal, in r²SCAN."], "by_quantity": ["bulk modulus: r²SCAN, Hill's mean"], "in_general": "The cell is strained slightly along each independent direction, its atoms are relaxed, and the elastic constants are read from the stresses, in the ground state's own method and magnetic order. The moduli are Hill's means for a dense polycrystal at 0 K. They say how a perfect crystal gives at first, and nothing of when it yields or breaks. Our DFT code, VASP or ABINIT gives the forces and stresses, and our own scripts fit the constants to them. Outside our DFT code they also relax the atoms, and they correct VASP's stress for its cutoff."}, "notes": ["VASP strained the relaxed crystal, in r²SCAN."], "values": {"bulk_modulus_in_GPa": 62, "shear_modulus_in_GPa": 27, "Young's_modulus_in_GPa": 71}, "structure": {"cell": {"a": 4.213, "b": 14.517, "c": 5.819}, "sites": [["Ba", "4a", 0, 0.1466, 0], ["Zn", "4a", 0, 0.4123, 0.0377], ["F", "4a", 0, 0.078, 0.5479], ["F", "4a", 0, 0.3011, 0.2394], ["F", "4a", 0, 0.3312, 0.7669], ["F", "4a", 0, 0.4714, 0.3624]], "relaxed_in": "r²SCAN", "starting_structure": "a measured one from the Crystallography Open Database"}, "notes_on_the_results": {"notes": ["Elastic constants in GPa (atoms relaxed under strains of about 1%, x along a and y in the plane of a and b): C₁₁ = 140, C₁₂ = 44.5, C₁₃ = 68.0, C₂₂ = 76.4, C₂₃ = 35.3, C₃₃ = 85.6, C₄₄ = 19.9, C₅₅ = 43.5, C₆₆ = 29.6.", "A polycrystal, by Hill's mean: bulk modulus 62.1 GPa, shear modulus 27.3 GPa, Young's modulus 71.4 GPa, Poisson's ratio 0.31."]}, "run_times": {"this_calculation": ["The learned potential PET-OMat, finite-difference Hessian to precondition DFT's relaxation, 7 runs (12 atoms): 9 to 12 s each on 4 vCPUs (Intel Xeon), summing to 70 s.", "VASP, r²SCAN relaxation in a fixed cell for the elastic constants, 7 runs (12 atoms, 135 k-points): from 6.4 min (3 steps) to 10 min (4 steps) on 16 vCPUs (AMD EPYC), summing to 55 min.", "Together these used 15 vCPU-hours."]}}